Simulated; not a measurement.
{"formula": "BaMg2NiGa", "space_group": "P4/mmm", "property": "Bader charges", "method": {"name": "r²SCAN, with Bader's analysis of the density", "program": "our DFT code", "known_error": "In our tests on over 100 crystals, our DFT code's and VASP's mean charges of an element differed by 0.01 e in the median, and by about 0.3 e at most, in perchlorates, where our DFT code's match a calculation with all the electrons."}, "notes": ["A Bader charge is not an oxidation state: in a salt it's usually smaller, and in an alloy it also counts how the atoms share the space.", "Our own script averages the atoms' charges, and gives any maximum of the density on a bond between two like atoms of a non-metal or metalloid to those atoms.", "Electrons between the atoms, as in an electride, count as an atom's unless the density has a maximum there.", "The remaining notes are on the crystal's structure and ground state.", "r²SCAN can give a metal moments that are too large, or that the real one lacks, and can choose the wrong order."], "values": {"mean_charges_e": {"Ba": 0.89, "Mg": 1.19, "Ni": -2.73, "Ga": -0.55}, "mean_basin_volumes_Å3": {"Ba": 30.4, "Mg": 11.2, "Ni": 37.5, "Ga": 27.5}}, "structure": {"cell": {"a": 4.997, "c": 4.715}, "sites": [["Ba", "1a", 0, 0, 0], ["Mg", "2e", 0, 0.5, 0.5], ["Ni", "1d", 0.5, 0.5, 0.5], ["Ga", "1c", 0.5, 0.5, 0]], "relaxed_in": "r²SCAN", "starting_structure": "a calculated one from the Alexandria database"}, "ground_state": {"method": "r²SCAN", "program": "our DFT code", "energy_above_hull_meV_per_atom": 83, "magnetic_order": "ferromagnetic"}, "run_times": {"this_property": ["Our DFT code, r²SCAN single point with Bader charges, 2 runs (5 atoms, 686 k-points, spin-polarised): 54 to 79 s each on 4 vCPUs (AMD EPYC)."]}}